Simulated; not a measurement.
{"formula": "RbCuO", "space_group": "I4/mmm", "property": "spin–orbit splittings at the band edges", "method": {"name": "r²SCAN with spin–orbit coupling", "program": "dft", "known_error": "In our tests on 11 semiconductors with no atom heavier than tellurium, r²SCAN's split-off energies were typically 5% under the measured ones (in Carrier and Wei, arXiv:cond-mat/0403409), while its gaps are usually too narrow, and its spin splittings have had only one test against measurement (Sakano et al., arXiv:1205.3005)."}, "notes": ["The bands, and so the gap, were made self-consistent with spin–orbit coupling, with no atom moved.", "The crystal has an inversion, which with time reversal keeps every level twofold, so no band's spins are split.", "Coordinates of k are in the reciprocal axes of the conventional cell.", "The remaining notes are on the crystal's structure and ground state.", "r²SCAN puts Cu's and Ag's filled d levels too high, so such a compound's gap is typically 0.8 to 1.5 eV too narrow, and can close."], "values": {"r²SCAN_gap_without_the_coupling_eV": 1.49, "r²SCAN_gap_with_the_coupling_eV": 1.49, "valence_top_at": "near k = (0.92, 0.08, 0)", "conduction_bottom_at": "Γ", "valence_spin_splitting_meV": 0, "valence_spin_splitting_coefficient_α_eV_Å": 0, "conduction_spin_splitting_meV": 0, "conduction_spin_splitting_coefficient_α_eV_Å": 0}, "structure": {"cell": {"a": 9.477, "c": 5.822}, "sites": [["Rb", "8i", 0.3047, 0, 0], ["Cu", "8h", 0.3645, 0.3645, 0], ["O", "8j", 0.2286, 0.5, 0]], "relaxed_in": "r²SCAN", "starting_structure": "a calculated one from the Materials Project"}, "ground_state": {"method": "r²SCAN", "program": "dft", "energy_above_hull_meV_per_atom": 0, "magnetic_order": "none"}, "notes_on_the_results": {"notes": ["Without the coupling, neither edge is a threefold level that lies clear of the other bands, so no split-off energy is given.", "The remaining notes are on the crystal's structure and ground state.", "The crystal's relaxation began in space group I-4m2 with 12 atoms in the primitive cell, and ended within 0.03 Å of the higher symmetry of space group I4/mmm."]}, "run_times": {"this_property": ["r²SCAN+SOC single point with band energies (12 atoms, 32 k-points, with a search for the band edges over many further k-points): 10 s on 16 vCPUs (AMD EPYC)."]}}